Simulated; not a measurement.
{"material": "amorphous Ga₀.₆Nb₀.₄O₁.₉ on GaN", "family": "amorphous insulators on GaN and silicon carbide", "design": {"channel": "GaN", "host": "Ga", "guest": "Nb", "share": 0.4, "nitrogen": 0}, "what": "one periodic stack of amorphous Ga₀.₆Nb₀.₄O₁.₉ and GaN(0001), with two interfaces", "formula": "Ga144Nb16H18N120O85", "method": "Quenched from the melt with the learned potential PET-MAD, and partly relaxed in r²SCAN with the channel's inner planes held. The barriers use this stack's line-up, HSE06 edges for the channel, and dielectric-dependent PBE0 edges for the vibrating glass. The channel is two mirrored halves, whose backs are capped with hydrogen and face each other across a gap.", "check_against_measurements": {"summary": "Barriers for holes were compared with 18 photoemission values from three groups, mostly of simple oxides on GaN. A change of insulator within one group's values was 0.63 eV off, against 1.03 eV for predicting no change, but among the metal oxides alone it was hardly better than predicting no change. Barriers for electrons failed the same check (1.6 eV off, no better than no change), and oxynitrides, the interface's own dipole and the other properties are unchecked.", "properties": {"barrier for holes": {"bar": "missed, with an error in a change of 0.63 eV, where 0.5 was allowed and predicting no change gives 1.03", "least_change_taken_as_resolved": "0.65 eV"}}, "failed": {"barrier for electrons": "an error in a change of 1.63 eV, against a bar of 0.50 and 1.60 for predicting no change"}}, "known_limit": "Against 12 measured cases on GaN and SiC, ten of this method's conduction edges were within about 0.8 eV, as often high as low. MgO's was about 3 eV too low, and that of an oxide of Al and Ti 1.5 eV too high. So a change in the barrier for electrons between insulators was no better than predicting none.", "caveats": ["By our own rule, a cell is partly crystallised if its cations' strongest Bragg peak is over half a perfect crystal's. Glassy ones have 0.15 to 0.4 of it, and some lie between.", "The hybrid's gaps of these glasses can miss those of real films by about 2 eV either way. Silica's is 9.9 eV against a measured 8.9 (Afanas'ev and Stesmans, 2000), and MgO's barriers on GaN are 2.3 eV for holes and 0.1 for electrons, against a measured 1.2 and 2.8 (Supardan and colleagues, 2019)."], "against_photoemission": "This very pair wasn't compared. In the check's Ga₂O₃ on GaN, the insulator's conduction edge over the channel's valence edge is 0.38 eV below one group's measured value, and the barrier for holes is within 0.1 eV of one group's measured value. This design may miss by another amount.", "quench_ps": 14.1, "partly_crystallised": false, "strongest_bragg_peak_of_the_cations": 0.262, "barriers_ev": {"electrons": 0.954, "holes": 1.567}, "r2scan_gap_at_one_k_point_ev": 2.319, "largest_force_left_ev_angstrom": 0.143, "structure_from_learned_potential": {"lattice_angstrom": [[9.567, 5.524, 0.0], [-9.567, 5.524, 0.0], [0.0, 0.0, 48.728]], "sites_fractional": [["Ga", 0.9978, 0.5054, 0.5747], ["Ga", 0.1695, 0.8388, 0.5747], ["Ga", 0.9965, 0.9973, 0.5769], ["Ga", 0.1688, 0.3371, 0.5772], ["Ga", 0.33, 0.6657, 0.5774], ["Ga", 0.3329, 0.1662, 0.5771], ["Ga", 0.4999, 0.4984, 0.5747], ["Ga", 0.6637, 0.831, 0.575], ["Ga", 0.5013, 0.0042, 0.5752], ["Ga", 0.6649, 0.3339, 0.5736], ["Ga", 0.8303, 0.6661, 0.5759], ["Ga", 0.8346, 0.1693, 0.574], ["N", 0.1678, 0.6701, 0.5624], ["N", 0.3353, 0.0046, 0.5622], ["N", 0.1658, 0.1678, 0.5643], ["N", 0.3343, 0.5022, 0.5631], ["N", 0.4965, 0.8336, 0.5637], ["N", 0.4962, 0.3303, 0.5622], ["N", 0.6649, 0.6656, 0.5617], ["N", 0.8312, 0.9994, 0.5629], ["N", 0.6678, 0.1688, 0.5612], ["N", 0.8298, 0.5004, 0.5616], ["N", 0.9986, 0.8316, 0.5629], ["N", 0.0036, 0.3387, 0.5633], ["Ga", 0.1674, 0.6673, 0.5226], ["Ga", 0.3338, 0.0011, 0.5224], ["Ga", 0.1669, 0.167, 0.5235], ["Ga", 0.3333, 0.5006, 0.5229], ["Ga", 0.499, 0.8329, 0.523], ["Ga", 0.499, 0.3325, 0.5223], ["Ga", 0.6667, 0.6662, 0.5222], ["Ga", 0.8333, 0.9995, 0.5226], ["Ga", 0.6667, 0.1669, 0.5218], ["Ga", 0.833, 0.5004, 0.522], ["Ga", 0.9996, 0.8328, 0.5228], ["Ga", 0.0013, 0.3346, 0.5227], ["N", 0.0, 0.5, 0.5094], ["N", 0.1667, 0.8333, 0.5094], ["N", 0.0, 0.0, 0.5094], ["N", 0.1667, 0.3333, 0.5094], ["N", 0.3333, 0.6667, 0.5094], ["N", 0.3333, 0.1667, 0.5094], ["N", 0.5, 0.5, 0.5094], ["N", 0.6667, 0.8333, 0.5094], ["N", 0.5, 0.0, 0.5094], ["N", 0.6667, 0.3333, 0.5094], ["N", 0.8333, 0.6667, 0.5094], ["N", 0.8333, 0.1667, 0.5094], ["Ga", 0.0, 0.5, 0.4692], ["Ga", 0.1667, 0.8333, 0.4692], ["Ga", 0.0, 0.0, 0.4692], ["Ga", 0.1667, 0.3333, 0.4692], ["Ga", 0.3333, 0.6667, 0.4692], ["Ga", 0.3333, 0.1667, 0.4692], ["Ga", 0.5, 0.5, 0.4692], ["Ga", 0.6667, 0.8333, 0.4692], ["Ga", 0.5, 0.0, 0.4692], ["Ga", 0.6667, 0.3333, 0.4692], ["Ga", 0.8333, 0.6667, 0.4692], ["Ga", 0.8333, 0.1667, 0.4692], ["N", 0.1667, 0.6667, 0.4561], ["N", 0.3333, 1.0, 0.4561], ["N", 0.1667, 0.1667, 0.4561], ["N", 0.3333, 0.5, 0.4561], ["N", 0.5, 0.8333, 0.4561], ["N", 0.5, 0.3333, 0.4561], ["N", 0.6667, 0.6667, 0.4561], ["N", 0.8333, 1.0, 0.4561], ["N", 0.6667, 0.1667, 0.4561], ["N", 0.8333, 0.5, 0.4561], ["N", 0.0, 0.8333, 0.4561], ["N", 1.0, 0.3333, 0.4561], ["Ga", 0.1667, 0.6667, 0.4159], ["Ga", 0.3333, 1.0, 0.4159], ["Ga", 0.1667, 0.1667, 0.4159], ["Ga", 0.3333, 0.5, 0.4159], ["Ga", 0.5, 0.8333, 0.4159], ["Ga", 0.5, 0.3333, 0.4159], ["Ga", 0.6667, 0.6667, 0.4159], ["Ga", 0.8333, 1.0, 0.4159], ["Ga", 0.6667, 0.1667, 0.4159], ["Ga", 0.8333, 0.5, 0.4159], ["Ga", 0.0, 0.8333, 0.4159], ["Ga", 1.0, 0.3333, 0.4159], ["N", 0.0, 0.5, 0.4028], ["N", 0.1667, 0.8333, 0.4028], ["N", 0.0, 0.0, 0.4028], ["N", 0.1667, 0.3333, 0.4028], ["N", 0.3333, 0.6667, 0.4028], ["N", 0.3333, 0.1667, 0.4028], ["N", 0.5, 0.5, 0.4028], ["N", 0.6667, 0.8333, 0.4028], ["N", 0.5, 0.0, 0.4028], ["N", 0.6667, 0.3333, 0.4028], ["N", 0.8333, 0.6667, 0.4028], ["N", 0.8333, 0.1667, 0.4028], ["Ga", 0.0, 0.5, 0.3626], ["Ga", 0.1667, 0.8333, 0.3626], ["Ga", 0.0, 0.0, 0.3626], ["Ga", 0.1667, 0.3333, 0.3626], ["Ga", 0.3333, 0.6667, 0.3626], ["Ga", 0.3333, 0.1667, 0.3626], ["Ga", 0.5, 0.5, 0.3626], ["Ga", 0.6667, 0.8333, 0.3626], ["Ga", 0.5, 0.0, 0.3626], ["Ga", 0.6667, 0.3333, 0.3626], ["Ga", 0.8333, 0.6667, 0.3626], ["Ga", 0.8333, 0.1667, 0.3626], ["N", 0.1667, 0.6667, 0.3495], ["N", 0.3333, 1.0, 0.3495], ["N", 0.1667, 0.1667, 0.3495], ["N", 0.3333, 0.5, 0.3495], ["N", 0.5, 0.8333, 0.3495], ["N", 0.5, 0.3333, 0.3495], ["N", 0.6667, 0.6667, 0.3495], ["N", 0.8333, 1.0, 0.3495], ["N", 0.6667, 0.1667, 0.3495], ["N", 0.8333, 0.5, 0.3495], ["N", 0.0, 0.8333, 0.3495], ["N", 1.0, 0.3333, 0.3495], ["H", 0.3333, 1.0, 0.3285], ["H", 0.1667, 0.1667, 0.3285], ["H", 0.3333, 0.5, 0.3285], ["H", 0.5, 0.8333, 0.3285], ["H", 0.6667, 0.6667, 0.3285], ["H", 0.6667, 0.1667, 0.3285], ["H", 0.8333, 0.5, 0.3285], ["H", 0.0, 0.8333, 0.3285], ["H", 1.0, 0.3333, 0.3285], ["Ga", 0.9982, 0.4942, 0.0009], ["Ga", 0.1667, 0.8268, 0.9993], ["Ga", 0.0077, 0.0023, 0.0002], ["Ga", 0.1699, 0.3318, 0.0014], ["Ga", 0.3308, 0.6645, 0.9995], ["Ga", 0.335, 0.1658, 0.0001], ["Ga", 0.499, 0.5011, 0.0012], ["Ga", 0.6702, 0.8324, 0.0017], ["Ga", 0.5094, 0.0012, 0.9958], ["Ga", 0.6632, 0.3326, 0.9997], ["Ga", 0.8357, 0.6608, 0.9999], ["Ga", 0.8365, 0.168, 0.0], ["N", 0.1642, 0.6617, 0.0139], ["N", 0.3375, 0.9965, 0.0109], ["N", 0.1703, 0.1659, 0.0142], ["N", 0.3334, 0.5004, 0.0139], ["N", 0.5007, 0.8316, 0.012], ["N", 0.4991, 0.3338, 0.0136], ["N", 0.6702, 0.6646, 0.0138], ["N", 0.8375, 0.0012, 0.0134], ["N", 0.6695, 0.1685, 0.0124], ["N", 0.8324, 0.4954, 0.0137], ["N", 0.0014, 0.8315, 0.0121], ["N", 0.0029, 0.3311, 0.014], ["Ga", 0.1664, 0.6659, 0.0533], ["Ga", 0.3346, 0.9993, 0.052], ["Ga", 0.1673, 0.1666, 0.0536], ["Ga", 0.3334, 0.5005, 0.0535], ["Ga", 0.4997, 0.8335, 0.0525], ["Ga", 0.5, 0.3335, 0.0533], ["Ga", 0.6674, 0.6663, 0.0534], ["Ga", 0.8344, 0.0007, 0.0532], ["Ga", 0.6667, 0.1666, 0.0525], ["Ga", 0.833, 0.4992, 0.0533], ["Ga", 0.0002, 0.8329, 0.0527], ["Ga", 0.0003, 0.333, 0.0535], ["N", 0.0, 0.5, 0.0664], ["N", 0.1667, 0.8333, 0.0664], ["N", 0.0, 0.0, 0.0664], ["N", 0.1667, 0.3333, 0.0664], ["N", 0.3333, 0.6667, 0.0664], ["N", 0.3333, 0.1667, 0.0664], ["N", 0.5, 0.5, 0.0664], ["N", 0.6667, 0.8333, 0.0664], ["N", 0.5, 0.0, 0.0664], ["N", 0.6667, 0.3333, 0.0664], ["N", 0.8333, 0.6667, 0.0664], ["N", 0.8333, 0.1667, 0.0664], ["Ga", 0.0, 0.5, 0.1066], ["Ga", 0.1667, 0.8333, 0.1066], ["Ga", 0.0, 0.0, 0.1066], ["Ga", 0.1667, 0.3333, 0.1066], ["Ga", 0.3333, 0.6667, 0.1066], ["Ga", 0.3333, 0.1667, 0.1066], ["Ga", 0.5, 0.5, 0.1066], ["Ga", 0.6667, 0.8333, 0.1066], ["Ga", 0.5, 0.0, 0.1066], ["Ga", 0.6667, 0.3333, 0.1066], ["Ga", 0.8333, 0.6667, 0.1066], ["Ga", 0.8333, 0.1667, 0.1066], ["N", 0.1667, 0.6667, 0.1197], ["N", 0.3333, 1.0, 0.1197], ["N", 0.1667, 0.1667, 0.1197], ["N", 0.3333, 0.5, 0.1197], ["N", 0.5, 0.8333, 0.1197], ["N", 0.5, 0.3333, 0.1197], ["N", 0.6667, 0.6667, 0.1197], ["N", 0.8333, 1.0, 0.1197], ["N", 0.6667, 0.1667, 0.1197], ["N", 0.8333, 0.5, 0.1197], ["N", 0.0, 0.8333, 0.1197], ["N", 1.0, 0.3333, 0.1197], ["Ga", 0.1667, 0.6667, 0.1599], ["Ga", 0.3333, 1.0, 0.1599], ["Ga", 0.1667, 0.1667, 0.1599], ["Ga", 0.3333, 0.5, 0.1599], ["Ga", 0.5, 0.8333, 0.1599], ["Ga", 0.5, 0.3333, 0.1599], ["Ga", 0.6667, 0.6667, 0.1599], ["Ga", 0.8333, 1.0, 0.1599], ["Ga", 0.6667, 0.1667, 0.1599], ["Ga", 0.8333, 0.5, 0.1599], ["Ga", 0.0, 0.8333, 0.1599], ["Ga", 1.0, 0.3333, 0.1599], ["N", 0.0, 0.5, 0.173], ["N", 0.1667, 0.8333, 0.173], ["N", 0.0, 0.0, 0.173], ["N", 0.1667, 0.3333, 0.173], ["N", 0.3333, 0.6667, 0.173], ["N", 0.3333, 0.1667, 0.173], ["N", 0.5, 0.5, 0.173], ["N", 0.6667, 0.8333, 0.173], ["N", 0.5, 0.0, 0.173], ["N", 0.6667, 0.3333, 0.173], ["N", 0.8333, 0.6667, 0.173], ["N", 0.8333, 0.1667, 0.173], ["Ga", 0.0, 0.5, 0.2132], ["Ga", 0.1667, 0.8333, 0.2132], ["Ga", 0.0, 0.0, 0.2132], ["Ga", 0.1667, 0.3333, 0.2132], ["Ga", 0.3333, 0.6667, 0.2132], ["Ga", 0.3333, 0.1667, 0.2132], ["Ga", 0.5, 0.5, 0.2132], ["Ga", 0.6667, 0.8333, 0.2132], ["Ga", 0.5, 0.0, 0.2132], ["Ga", 0.6667, 0.3333, 0.2132], ["Ga", 0.8333, 0.6667, 0.2132], ["Ga", 0.8333, 0.1667, 0.2132], ["N", 0.1667, 0.6667, 0.2263], ["N", 0.3333, 1.0, 0.2263], ["N", 0.1667, 0.1667, 0.2263], ["N", 0.3333, 0.5, 0.2263], ["N", 0.5, 0.8333, 0.2263], ["N", 0.5, 0.3333, 0.2263], ["N", 0.6667, 0.6667, 0.2263], ["N", 0.8333, 1.0, 0.2263], ["N", 0.6667, 0.1667, 0.2263], ["N", 0.8333, 0.5, 0.2263], ["N", 0.0, 0.8333, 0.2263], ["N", 1.0, 0.3333, 0.2263], ["H", 0.3333, 1.0, 0.2473], ["H", 0.1667, 0.1667, 0.2473], ["H", 0.3333, 0.5, 0.2473], ["H", 0.5, 0.8333, 0.2473], ["H", 0.6667, 0.6667, 0.2473], ["H", 0.6667, 0.1667, 0.2473], ["H", 0.8333, 0.5, 0.2473], ["H", 0.0, 0.8333, 0.2473], ["H", 1.0, 0.3333, 0.2473], ["O", 0.6646, 0.2889, 0.7456], ["O", 0.7893, 0.6394, 0.6134], ["O", 0.9404, 0.2873, 0.7524], ["O", 0.3573, 0.355, 0.9243], ["O", 0.1357, 0.959, 0.7668], ["Ga", 0.2151, 0.1401, 0.7868], ["O", 0.0326, 0.1132, 0.7788], ["O", 0.9772, 0.588, 0.9199], ["O", 0.4578, 0.6051, 0.6536], ["Nb", 0.7366, 0.0497, 0.8383], ["Nb", 0.2939, 0.0038, 0.8934], ["Nb", 0.5424, 0.532, 0.7935], ["O", 0.5546, 0.4013, 0.8575], ["O", 0.404, 0.3835, 0.8119], ["Ga", 0.4658, 0.0886, 0.6892], ["O", 0.1578, 0.4902, 0.9238], ["Nb", 0.1471, 0.7453, 0.6917], ["Ga", 0.1378, 0.1915, 0.6791], ["Ga", 0.0016, 0.1602, 0.7443], ["O", 0.5375, 0.0485, 0.6121], ["O", 0.5277, 0.8025, 0.7441], ["Nb", 0.6005, 0.797, 0.8991], ["O", 0.5007, 0.5406, 0.9638], ["O", 0.6616, 0.4457, 0.9134], ["O", 0.1181, 0.3487, 0.6734], ["O", 0.3336, 0.9448, 0.6683], ["O", 0.402, 0.1615, 0.7159], ["Ga", 0.7899, 0.7874, 0.8367], ["O", 0.7796, 0.2745, 0.9235], ["Nb", 0.7614, 0.1971, 0.7385], ["O", 0.7025, 0.6317, 0.8135], ["O", 0.5152, 0.6898, 0.7898], ["O", 0.5364, 0.2139, 0.6592], ["O", 0.5668, 0.4729, 0.759], ["O", 0.8409, 0.2413, 0.701], ["Ga", 0.1475, 0.6828, 0.629], ["O", 0.6881, 0.6887, 0.9138], ["O", 0.1443, 0.0414, 0.6613], ["O", 0.3526, 0.165, 0.6163], ["O", 0.252, 0.1117, 0.821], ["O", 0.6812, 0.0658, 0.6604], ["O", 0.3315, 0.3259, 0.6613], ["Ga", 0.0195, 0.3314, 0.9438], ["O", 0.1905, 0.3637, 0.6152], ["Nb", 0.6443, 0.6652, 0.6381], ["Ga", 0.4793, 0.2909, 0.9375], ["Ga", 0.439, 0.2485, 0.8344], ["O", 0.5783, 0.039, 0.7105], ["O", 0.554, 0.6593, 0.8698], ["O", 0.9314, 0.0598, 0.672], ["O", 0.2122, 0.8593, 0.6122], ["O", 0.9659, 0.8771, 0.8187], ["Nb", 0.9371, 0.0892, 0.8874], ["O", 0.9973, 0.9803, 0.6131], ["O", 0.7942, 0.8263, 0.7643], ["O", 0.0299, 0.0283, 0.962], ["Nb", 0.4773, 0.3323, 0.6409], ["Nb", 0.1717, 0.6758, 0.9349], ["O", 0.3186, 0.2185, 0.7573], ["O", 0.0571, 0.0822, 0.8628], ["O", 0.7985, 0.7842, 0.6587], ["O", 0.5854, 0.9611, 0.9], ["Ga", 0.1895, 0.1838, 0.9405], ["O", 0.8087, 0.953, 0.9143], ["O", 0.9568, 0.4465, 0.9637], ["O", 0.2946, 0.6395, 0.9625], ["Ga", 0.6778, 0.6599, 0.9504], ["Nb", 0.2637, 0.4857, 0.6444], ["Ga", 0.5002, 0.2934, 0.7465], ["Nb", 0.6498, 0.8607, 0.7728], ["O", 0.1449, 0.7737, 0.9629], ["O", 0.1178, 0.1479, 0.7176], ["O", 0.8738, 0.1662, 0.9625], ["O", 0.1769, 0.3363, 0.9631], ["O", 0.288, 0.6405, 0.6148], ["O", 0.6332, 0.8433, 0.6908], ["O", 0.8393, 0.3756, 0.6532], ["Ga", 0.9636, 0.9121, 0.7815], ["O", 0.6434, 0.7844, 0.6118], ["O", 0.0136, 0.5613, 0.7017], ["O", 0.9851, 0.5564, 0.6105], ["O", 0.1525, 0.5654, 0.6573], ["O", 0.6667, 0.3393, 0.6125], ["O", 0.7382, 0.9182, 0.8116], ["Ga", 0.2591, 0.9966, 0.6393], ["O", 0.3897, 0.1288, 0.8655], ["O", 0.5588, 0.0119, 0.8322], ["O", 0.8082, 0.6699, 0.8638], ["O", 0.8095, 0.2019, 0.8151], ["Ga", 0.3346, 0.5066, 0.9401], ["O", 0.4497, 0.6799, 0.9192], ["Nb", 0.6876, 0.1821, 0.6321], ["O", 0.7736, 0.9118, 0.8627], ["Ga", 0.9788, 0.4108, 0.6792], ["O", 0.8134, 0.0356, 0.7306], ["O", 0.0398, 0.2028, 0.9181], ["O", 0.8093, 0.6172, 0.9622], ["Ga", 0.6041, 0.0912, 0.9277], ["O", 0.4697, 0.1369, 0.9188], ["O", 0.538, 0.2409, 0.8035], ["Ga", 0.628, 0.1476, 0.8017], ["Nb", 0.6442, 0.5515, 0.8802], ["O", 0.5675, 0.0066, 0.9609], ["O", 0.3092, 0.7396, 0.7019], ["O", 0.1898, 0.0599, 0.9127], ["Ga", 0.2141, 0.0523, 0.7317], ["O", 0.8297, 0.1892, 0.6114], ["O", 0.144, 0.8803, 0.7135], ["O", 0.6562, 0.0562, 0.7708], ["O", 0.0694, 0.7497, 0.6568], ["Ga", 0.4869, 0.8371, 0.7107], ["Ga", 0.8165, 0.503, 0.6313], ["Ga", 0.9613, 0.9359, 0.6479], ["O", 0.7211, 0.834, 0.9651], ["Ga", 0.8597, 0.0011, 0.9502], ["O", 0.4951, 0.4704, 0.6127], ["Ga", 0.1156, 0.9776, 0.8428], ["Nb", 0.8094, 0.4475, 0.9356], ["O", 0.853, 0.1734, 0.8696], ["Nb", 0.7683, 0.0277, 0.6898], ["O", 0.3318, 0.1832, 0.963], ["O", 0.1559, 0.8833, 0.8675], ["O", 0.6379, 0.3364, 0.9619], ["O", 0.2732, 0.8241, 0.9115], ["O", 0.6492, 0.4921, 0.6539]]}, "structure_after_r2scan": {"lattice_angstrom": [[9.567, 5.524, 0.0], [-9.567, 5.524, 0.0], [0.0, 0.0, 48.728]], "sites_fractional": [["Ga", 0.9987, 0.5069, 0.5747], ["Ga", 0.1708, 0.8399, 0.5747], ["Ga", 0.9982, 0.9986, 0.5771], ["Ga", 0.1697, 0.338, 0.5773], ["Ga", 0.331, 0.6662, 0.5772], ["Ga", 0.334, 0.1675, 0.5772], ["Ga", 0.5008, 0.4997, 0.5747], ["Ga", 0.6647, 0.832, 0.5751], ["Ga", 0.5023, 0.0056, 0.5755], ["Ga", 0.6658, 0.335, 0.5736], ["Ga", 0.8311, 0.6675, 0.5758], ["Ga", 0.8358, 0.1709, 0.5741], ["N", 0.1689, 0.6712, 0.5623], ["N", 0.3369, 0.0063, 0.5622], ["N", 0.167, 0.169, 0.5643], ["N", 0.335, 0.5028, 0.563], ["N", 0.4977, 0.8349, 0.5638], ["N", 0.4972, 0.3316, 0.5623], ["N", 0.6656, 0.6667, 0.5617], ["N", 0.8327, 0.0008, 0.5632], ["N", 0.669, 0.1701, 0.5613], ["N", 0.8307, 0.5017, 0.5615], ["N", 0.9998, 0.8329, 0.5629], ["N", 0.0048, 0.3401, 0.5633], ["Ga", 0.1675, 0.6675, 0.5225], ["Ga", 0.3342, 0.0014, 0.5224], ["Ga", 0.167, 0.1672, 0.5235], ["Ga", 0.3333, 0.5006, 0.5229], ["Ga", 0.4991, 0.8332, 0.5231], ["Ga", 0.499, 0.3326, 0.5223], ["Ga", 0.6667, 0.6664, 0.5222], ["Ga", 0.8335, 0.9998, 0.5227], ["Ga", 0.6667, 0.167, 0.5219], ["Ga", 0.8331, 0.5006, 0.522], ["Ga", 0.9997, 0.833, 0.5228], ["Ga", 0.0015, 0.3348, 0.5228], ["N", 0.0, 0.5, 0.5094], ["N", 0.1667, 0.8333, 0.5094], ["N", 0.0, 0.0, 0.5094], ["N", 0.1667, 0.3333, 0.5094], ["N", 0.3333, 0.6667, 0.5094], ["N", 0.3333, 0.1667, 0.5094], ["N", 0.5, 0.5, 0.5094], ["N", 0.6667, 0.8333, 0.5094], ["N", 0.5, 0.0, 0.5094], ["N", 0.6667, 0.3333, 0.5094], ["N", 0.8333, 0.6667, 0.5094], ["N", 0.8333, 0.1667, 0.5094], ["Ga", 0.0, 0.5, 0.4692], ["Ga", 0.1667, 0.8333, 0.4692], ["Ga", 0.0, 0.0, 0.4692], ["Ga", 0.1667, 0.3333, 0.4692], ["Ga", 0.3333, 0.6667, 0.4692], ["Ga", 0.3333, 0.1667, 0.4692], ["Ga", 0.5, 0.5, 0.4692], ["Ga", 0.6667, 0.8333, 0.4692], ["Ga", 0.5, 0.0, 0.4692], ["Ga", 0.6667, 0.3333, 0.4692], ["Ga", 0.8333, 0.6667, 0.4692], ["Ga", 0.8333, 0.1667, 0.4692], ["N", 0.1667, 0.6667, 0.4561], ["N", 0.3333, 1.0, 0.4561], ["N", 0.1667, 0.1667, 0.4561], ["N", 0.3333, 0.5, 0.4561], ["N", 0.5, 0.8333, 0.4561], ["N", 0.5, 0.3333, 0.4561], ["N", 0.6667, 0.6667, 0.4561], ["N", 0.8333, 1.0, 0.4561], ["N", 0.6667, 0.1667, 0.4561], ["N", 0.8333, 0.5, 0.4561], ["N", 0.0, 0.8333, 0.4561], ["N", 1.0, 0.3333, 0.4561], ["Ga", 0.1667, 0.6667, 0.4159], ["Ga", 0.3333, 1.0, 0.4159], ["Ga", 0.1667, 0.1667, 0.4159], ["Ga", 0.3333, 0.5, 0.4159], ["Ga", 0.5, 0.8333, 0.4159], ["Ga", 0.5, 0.3333, 0.4159], ["Ga", 0.6667, 0.6667, 0.4159], ["Ga", 0.8333, 1.0, 0.4159], ["Ga", 0.6667, 0.1667, 0.4159], ["Ga", 0.8333, 0.5, 0.4159], ["Ga", 0.0, 0.8333, 0.4159], ["Ga", 1.0, 0.3333, 0.4159], ["N", 0.0, 0.5, 0.4028], ["N", 0.1667, 0.8333, 0.4028], ["N", 0.0, 0.0, 0.4028], ["N", 0.1667, 0.3333, 0.4028], ["N", 0.3333, 0.6667, 0.4028], ["N", 0.3333, 0.1667, 0.4028], ["N", 0.5, 0.5, 0.4028], ["N", 0.6667, 0.8333, 0.4028], ["N", 0.5, 0.0, 0.4028], ["N", 0.6667, 0.3333, 0.4028], ["N", 0.8333, 0.6667, 0.4028], ["N", 0.8333, 0.1667, 0.4028], ["Ga", 0.0, 0.5, 0.3626], ["Ga", 0.1667, 0.8333, 0.3626], ["Ga", 0.0, 0.0, 0.3626], ["Ga", 0.1667, 0.3333, 0.3626], ["Ga", 0.3333, 0.6667, 0.3626], ["Ga", 0.3333, 0.1667, 0.3626], ["Ga", 0.5, 0.5, 0.3626], ["Ga", 0.6667, 0.8333, 0.3626], ["Ga", 0.5, 0.0, 0.3626], ["Ga", 0.6667, 0.3333, 0.3626], ["Ga", 0.8333, 0.6667, 0.3626], ["Ga", 0.8333, 0.1667, 0.3626], ["N", 0.1667, 0.6667, 0.3495], ["N", 0.3333, 1.0, 0.3495], ["N", 0.1667, 0.1667, 0.3495], ["N", 0.3333, 0.5, 0.3495], ["N", 0.5, 0.8333, 0.3495], ["N", 0.5, 0.3333, 0.3495], ["N", 0.6667, 0.6667, 0.3495], ["N", 0.8333, 1.0, 0.3495], ["N", 0.6667, 0.1667, 0.3495], ["N", 0.8333, 0.5, 0.3495], ["N", 0.0, 0.8333, 0.3495], ["N", 1.0, 0.3333, 0.3495], ["H", 0.3333, 1.0, 0.3285], ["H", 0.1667, 0.1667, 0.3285], ["H", 0.3333, 0.5, 0.3285], ["H", 0.5, 0.8333, 0.3285], ["H", 0.6667, 0.6667, 0.3285], ["H", 0.6667, 0.1667, 0.3285], ["H", 0.8333, 0.5, 0.3285], ["H", 0.0, 0.8333, 0.3285], ["H", 1.0, 0.3333, 0.3285], ["Ga", 0.997, 0.4945, 0.0005], ["Ga", 0.1651, 0.8262, 0.9995], ["Ga", 0.0051, 0.0016, 0.0003], ["Ga", 0.168, 0.3313, 0.0017], ["Ga", 0.3283, 0.6635, 0.9998], ["Ga", 0.3319, 0.1645, 0.0009], ["Ga", 0.4973, 0.5008, 0.0012], ["Ga", 0.6678, 0.8312, 0.0019], ["Ga", 0.5077, 0.0004, 0.9961], ["Ga", 0.6609, 0.3325, 0.9995], ["Ga", 0.8336, 0.6603, 0.9994], ["Ga", 0.8346, 0.1678, 0.0006], ["N", 0.1624, 0.6612, 0.014], ["N", 0.3358, 0.9957, 0.0111], ["N", 0.1673, 0.1652, 0.0145], ["N", 0.332, 0.4998, 0.014], ["N", 0.4989, 0.8309, 0.0121], ["N", 0.4975, 0.3334, 0.0135], ["N", 0.6689, 0.6639, 0.0137], ["N", 0.8354, 0.0004, 0.0134], ["N", 0.6675, 0.1688, 0.0123], ["N", 0.8309, 0.4953, 0.0132], ["N", 0.9993, 0.8306, 0.012], ["N", 0.0013, 0.3317, 0.0139], ["Ga", 0.1661, 0.6657, 0.0534], ["Ga", 0.3343, 0.9989, 0.0521], ["Ga", 0.1668, 0.1666, 0.0538], ["Ga", 0.3332, 0.5004, 0.0536], ["Ga", 0.4993, 0.8334, 0.0526], ["Ga", 0.5, 0.3336, 0.0534], ["Ga", 0.6674, 0.6662, 0.0535], ["Ga", 0.8341, 0.0006, 0.0533], ["Ga", 0.6664, 0.1669, 0.0526], ["Ga", 0.8329, 0.4992, 0.0531], ["Ga", 0.9998, 0.8327, 0.0527], ["Ga", 0.0002, 0.3334, 0.0535], ["N", 0.0, 0.5, 0.0664], ["N", 0.1667, 0.8333, 0.0664], ["N", 0.0, 0.0, 0.0664], ["N", 0.1667, 0.3333, 0.0664], ["N", 0.3333, 0.6667, 0.0664], ["N", 0.3333, 0.1667, 0.0664], ["N", 0.5, 0.5, 0.0664], ["N", 0.6667, 0.8333, 0.0664], ["N", 0.5, 0.0, 0.0664], ["N", 0.6667, 0.3333, 0.0664], ["N", 0.8333, 0.6667, 0.0664], ["N", 0.8333, 0.1667, 0.0664], ["Ga", 0.0, 0.5, 0.1066], ["Ga", 0.1667, 0.8333, 0.1066], ["Ga", 0.0, 0.0, 0.1066], ["Ga", 0.1667, 0.3333, 0.1066], ["Ga", 0.3333, 0.6667, 0.1066], ["Ga", 0.3333, 0.1667, 0.1066], ["Ga", 0.5, 0.5, 0.1066], ["Ga", 0.6667, 0.8333, 0.1066], ["Ga", 0.5, 0.0, 0.1066], ["Ga", 0.6667, 0.3333, 0.1066], ["Ga", 0.8333, 0.6667, 0.1066], ["Ga", 0.8333, 0.1667, 0.1066], ["N", 0.1667, 0.6667, 0.1197], ["N", 0.3333, 1.0, 0.1197], ["N", 0.1667, 0.1667, 0.1197], ["N", 0.3333, 0.5, 0.1197], ["N", 0.5, 0.8333, 0.1197], ["N", 0.5, 0.3333, 0.1197], ["N", 0.6667, 0.6667, 0.1197], ["N", 0.8333, 1.0, 0.1197], ["N", 0.6667, 0.1667, 0.1197], ["N", 0.8333, 0.5, 0.1197], ["N", 0.0, 0.8333, 0.1197], ["N", 1.0, 0.3333, 0.1197], ["Ga", 0.1667, 0.6667, 0.1599], ["Ga", 0.3333, 1.0, 0.1599], ["Ga", 0.1667, 0.1667, 0.1599], ["Ga", 0.3333, 0.5, 0.1599], ["Ga", 0.5, 0.8333, 0.1599], ["Ga", 0.5, 0.3333, 0.1599], ["Ga", 0.6667, 0.6667, 0.1599], ["Ga", 0.8333, 1.0, 0.1599], ["Ga", 0.6667, 0.1667, 0.1599], ["Ga", 0.8333, 0.5, 0.1599], ["Ga", 0.0, 0.8333, 0.1599], ["Ga", 1.0, 0.3333, 0.1599], ["N", 0.0, 0.5, 0.173], ["N", 0.1667, 0.8333, 0.173], ["N", 0.0, 0.0, 0.173], ["N", 0.1667, 0.3333, 0.173], ["N", 0.3333, 0.6667, 0.173], ["N", 0.3333, 0.1667, 0.173], ["N", 0.5, 0.5, 0.173], ["N", 0.6667, 0.8333, 0.173], ["N", 0.5, 0.0, 0.173], ["N", 0.6667, 0.3333, 0.173], ["N", 0.8333, 0.6667, 0.173], ["N", 0.8333, 0.1667, 0.173], ["Ga", 0.0, 0.5, 0.2132], ["Ga", 0.1667, 0.8333, 0.2132], ["Ga", 0.0, 0.0, 0.2132], ["Ga", 0.1667, 0.3333, 0.2132], ["Ga", 0.3333, 0.6667, 0.2132], ["Ga", 0.3333, 0.1667, 0.2132], ["Ga", 0.5, 0.5, 0.2132], ["Ga", 0.6667, 0.8333, 0.2132], ["Ga", 0.5, 0.0, 0.2132], ["Ga", 0.6667, 0.3333, 0.2132], ["Ga", 0.8333, 0.6667, 0.2132], ["Ga", 0.8333, 0.1667, 0.2132], ["N", 0.1667, 0.6667, 0.2263], ["N", 0.3333, 1.0, 0.2263], ["N", 0.1667, 0.1667, 0.2263], ["N", 0.3333, 0.5, 0.2263], ["N", 0.5, 0.8333, 0.2263], ["N", 0.5, 0.3333, 0.2263], ["N", 0.6667, 0.6667, 0.2263], ["N", 0.8333, 1.0, 0.2263], ["N", 0.6667, 0.1667, 0.2263], ["N", 0.8333, 0.5, 0.2263], ["N", 0.0, 0.8333, 0.2263], ["N", 1.0, 0.3333, 0.2263], ["H", 0.3333, 1.0, 0.2473], ["H", 0.1667, 0.1667, 0.2473], ["H", 0.3333, 0.5, 0.2473], ["H", 0.5, 0.8333, 0.2473], ["H", 0.6667, 0.6667, 0.2473], ["H", 0.6667, 0.1667, 0.2473], ["H", 0.8333, 0.5, 0.2473], ["H", 0.0, 0.8333, 0.2473], ["H", 1.0, 0.3333, 0.2473], ["O", 0.6641, 0.2952, 0.7461], ["O", 0.7904, 0.6428, 0.6132], ["O", 0.9398, 0.2931, 0.7532], ["O", 0.3534, 0.3539, 0.9246], ["O", 0.103, 0.9223, 0.7621], ["Ga", 0.2433, 0.2082, 0.7916], ["O", 0.0565, 0.1343, 0.7792], ["O", 0.9728, 0.5873, 0.9191], ["O", 0.4614, 0.6081, 0.6537], ["Nb", 0.7201, 0.0483, 0.8407], ["Nb", 0.2826, 0.9909, 0.8953], ["Nb", 0.5219, 0.5359, 0.7902], ["O", 0.5216, 0.3961, 0.857], ["O", 0.3533, 0.3912, 0.8029], ["Ga", 0.4664, 0.0957, 0.6892], ["O", 0.1549, 0.4879, 0.9237], ["Nb", 0.1578, 0.752, 0.691], ["Ga", 0.1487, 0.1979, 0.6804], ["Ga", 0.0095, 0.1719, 0.7449], ["O", 0.5409, 0.0532, 0.6121], ["O", 0.5427, 0.8169, 0.7424], ["Nb", 0.5934, 0.7985, 0.8997], ["O", 0.4976, 0.5398, 0.9638], ["O", 0.6658, 0.4507, 0.9105], ["O", 0.125, 0.3542, 0.6741], ["O", 0.3422, 0.9497, 0.6676], ["O", 0.399, 0.1718, 0.7144], ["Ga", 0.7739, 0.7883, 0.835], ["O", 0.7729, 0.2743, 0.9243], ["Nb", 0.7629, 0.2066, 0.7383], ["O", 0.675, 0.6276, 0.8126], ["O", 0.4982, 0.6911, 0.7869], ["O", 0.5397, 0.2203, 0.6593], ["O", 0.5469, 0.47, 0.7566], ["O", 0.8445, 0.253, 0.701], ["Ga", 0.1511, 0.6851, 0.6287], ["O", 0.6811, 0.6864, 0.9129], ["O", 0.1508, 0.0468, 0.6616], ["O", 0.3549, 0.1681, 0.6163], ["O", 0.2554, 0.1244, 0.8233], ["O", 0.6883, 0.0777, 0.6609], ["O", 0.3348, 0.33, 0.6614], ["Ga", 0.0151, 0.331, 0.9443], ["O", 0.1913, 0.3633, 0.6153], ["Nb", 0.6487, 0.6715, 0.6384], ["Ga", 0.4678, 0.2844, 0.939], ["Ga", 0.4408, 0.2241, 0.8393], ["O", 0.5819, 0.0494, 0.7108], ["O", 0.541, 0.6626, 0.8702], ["O", 0.9415, 0.0702, 0.6722], ["O", 0.2186, 0.862, 0.6118], ["O", 0.9567, 0.8876, 0.8195], ["Nb", 0.9271, 0.0902, 0.8879], ["O", 0.0052, 0.9828, 0.6133], ["O", 0.7979, 0.8547, 0.7673], ["O", 0.0231, 0.0269, 0.9621], ["Nb", 0.4801, 0.3364, 0.6405], ["Nb", 0.1608, 0.6671, 0.9357], ["O", 0.3287, 0.18, 0.7623], ["O", 0.0513, 0.0934, 0.8631], ["O", 0.8041, 0.7912, 0.6586], ["O", 0.5765, 0.9617, 0.8999], ["Ga", 0.1813, 0.181, 0.941], ["O", 0.7994, 0.9527, 0.915], ["O", 0.962, 0.4546, 0.9629], ["O", 0.2871, 0.6335, 0.963], ["Ga", 0.6727, 0.6605, 0.9497], ["Nb", 0.2667, 0.4862, 0.6443], ["Ga", 0.494, 0.2915, 0.7445], ["Nb", 0.6444, 0.8716, 0.7738], ["O", 0.1402, 0.771, 0.9632], ["O", 0.1301, 0.1599, 0.7192], ["O", 0.8692, 0.1671, 0.963], ["O", 0.1722, 0.3343, 0.9633], ["O", 0.2905, 0.6409, 0.6146], ["O", 0.6437, 0.8577, 0.69], ["O", 0.8421, 0.3816, 0.6532], ["Ga", 0.9756, 0.9287, 0.7822], ["O", 0.6475, 0.7895, 0.6119], ["O", 0.0208, 0.5695, 0.7014], ["O", 0.9873, 0.5605, 0.6103], ["O", 0.1531, 0.5647, 0.6566], ["O", 0.669, 0.3444, 0.6124], ["O", 0.7089, 0.9064, 0.8143], ["Ga", 0.2609, 0.997, 0.6392], ["O", 0.4026, 0.1082, 0.8682], ["O", 0.5467, 0.0189, 0.8324], ["O", 0.7872, 0.6644, 0.8612], ["O", 0.8029, 0.1956, 0.8167], ["Ga", 0.3307, 0.5055, 0.9407], ["O", 0.4466, 0.6826, 0.9207], ["Nb", 0.6908, 0.1879, 0.6322], ["O", 0.7678, 0.9147, 0.8636], ["Ga", 0.9845, 0.4188, 0.679], ["O", 0.8242, 0.051, 0.7301], ["O", 0.0319, 0.2005, 0.9187], ["O", 0.8051, 0.6178, 0.9614], ["Ga", 0.599, 0.0924, 0.928], ["O", 0.4601, 0.1335, 0.9205], ["O", 0.5448, 0.2559, 0.8076], ["Ga", 0.6262, 0.1549, 0.8021], ["Nb", 0.6272, 0.5499, 0.879], ["O", 0.5627, 0.0055, 0.9609], ["O", 0.318, 0.7417, 0.7008], ["O", 0.1852, 0.0586, 0.9137], ["Ga", 0.2088, 0.0447, 0.7348], ["O", 0.8323, 0.1941, 0.6114], ["O", 0.1604, 0.8895, 0.7118], ["O", 0.6536, 0.0644, 0.7713], ["O", 0.0782, 0.7569, 0.6561], ["Ga", 0.495, 0.8475, 0.7093], ["Ga", 0.8195, 0.5084, 0.6312], ["Ga", 0.9679, 0.9438, 0.6483], ["O", 0.7161, 0.8325, 0.9651], ["Ga", 0.8533, 0.0016, 0.9506], ["O", 0.4951, 0.4729, 0.6126], ["Ga", 0.1076, 0.9876, 0.8432], ["Nb", 0.802, 0.45, 0.9343], ["O", 0.8373, 0.1728, 0.8716], ["Nb", 0.7797, 0.0414, 0.6899], ["O", 0.3224, 0.1808, 0.964], ["O", 0.145, 0.8925, 0.8683], ["O", 0.6326, 0.3407, 0.9615], ["O", 0.2645, 0.8164, 0.9119], ["O", 0.6518, 0.4976, 0.6536]]}, "definitions": "The barrier for holes is the channel's valence edge less the insulator's, and that for electrons is the insulator's conduction edge less the channel's. By our own rule, the glass's valence edge passes over one filled level for every 20 anions, which in oxides usually puts it 0.2 to 0.7 eV under the highest, and with nitrogen can put it further. Its conduction edge passes over up to as many empty levels that are spread over fewer than ten atoms.", "run_times": ["r²SCAN and HSE06 on the channel's crystal (4 atoms): 11 s on 16 vCPUs (Intel Xeon).", "melt, quench and vibrations of the glass with PET-MAD, 6 runs (110 atoms): 2,118 to 2,703 s each on 4 vCPUs (AMD EPYC).", "r²SCAN relaxation of the glass in the DFT code, 6 runs (110 atoms): 186 to 774 s each on 16 vCPUs (AMD EPYC, Intel Xeon).", "levels of the glass in the DFT code, once with HSE06 and twice with dielectric-dependent PBE0, 6 runs (110 atoms): 382 to 676 s each on 16 vCPUs (AMD EPYC, Intel Xeon).", "melt and quench of the insulator on the channel with PET-MAD, 10 runs (293 atoms): 808 to 1,729 s each on 16 vCPUs (AMD EPYC, Intel Xeon).", "r²SCAN relaxation of the stack in the DFT code, 10 runs (383 atoms): 372 to 898 s each on 16 vCPUs (AMD EPYC, Intel Xeon)."]}